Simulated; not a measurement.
{"material": "amorphous Al₅₆Hf₂₉La₁₅ oxynitride with 13% N", "nominal_atomic_percent": {"Al": 22.01, "Hf": 11.4, "La": 5.89, "N": 7.89, "O": 52.81}, "how_its_cells_were_made": "The learned potential PET-MAD-S 1.6 cooled 6 melts of about 100 atoms (starting temperature 4100 to 4400 K) at 90 to 98 K/ps, with its pressure corrected to DFT's, to 45% of their starting temperature, and then to 300 K in a few ps. VASP, in r²SCAN+rVV10 without spin, then relaxed each glass's atoms and volume at 0 K. Springs kept the hot anions from pairing. So fast a quench leaves more disorder than a real glass has, and the composition may really crystallise or unmix.", "cell": "Number 2 of 6. One cell's values scatter about the glass's.", "atoms_in_the_cell": {"Al": 22, "Hf": 12, "La": 6, "N": 8, "O": 54}, "structure": {"method": "A learned potential's quench, last relaxed in r²SCAN+rVV10 by our DFT code.", "cubic_cell_side_angstrom": 10.89, "positions_angstrom": {"Al": [[3.55, 5.65, 5.09], [9.98, 8.86, 7.02], [0.85, 6.59, 6.08], [0.7, 0.19, 9.06], [5.52, 1.54, 10.26], [3.95, 10.74, 5.0], [9.58, 9.14, 10.17], [2.64, 2.82, 4.24], [3.86, 6.59, 7.59], [5.24, 5.05, 10.28], [0.27, 7.12, 1.25], [10.67, 3.36, 6.14], [4.34, 10.38, 1.85], [2.69, 5.71, 9.96], [4.09, 7.85, 0.91], [6.38, 5.8, 5.41], [8.47, 0.57, 5.52], [9.18, 5.79, 6.87], [10.58, 4.23, 1.64], [7.07, 3.46, 0.1], [5.72, 0.96, 7.48], [10.28, 5.62, 3.9]], "Hf": [[7.37, 3.36, 7.73], [7.71, 4.71, 2.7], [0.63, 7.21, 9.16], [7.87, 0.69, 1.79], [6.38, 9.21, 10.8], [8.34, 6.1, 10.22], [6.3, 8.97, 3.51], [2.21, 8.27, 3.6], [10.22, 1.93, 3.36], [2.71, 2.67, 0.9], [8.23, 0.5, 8.87], [0.96, 0.7, 5.7]], "La": [[0.14, 3.28, 9.43], [6.84, 8.66, 7.03], [3.31, 3.22, 7.62], [3.49, 9.7, 8.42], [9.52, 8.79, 3.93], [1.13, 10.6, 1.23]], "N": [[7.29, 2.13, 9.71], [0.48, 9.42, 9.92], [5.71, 8.37, 1.64], [9.59, 3.92, 3.17], [5.0, 10.48, 3.56], [7.59, 1.19, 7.04], [10.56, 5.19, 5.74], [2.97, 9.02, 1.85]], "O": [[10.1, 1.08, 8.88], [4.78, 8.05, 7.55], [9.91, 1.78, 5.54], [8.36, 1.11, 3.75], [2.5, 3.95, 10.3], [6.35, 10.36, 8.82], [5.88, 0.33, 0.71], [4.13, 6.17, 0.22], [3.38, 6.72, 3.75], [3.22, 3.21, 2.67], [6.39, 7.49, 4.9], [10.11, 10.21, 5.92], [9.04, 9.33, 8.43], [9.01, 7.57, 6.28], [7.61, 9.88, 5.15], [4.47, 1.23, 8.88], [4.87, 5.74, 6.26], [3.16, 4.0, 5.35], [3.32, 0.79, 1.19], [4.18, 5.24, 8.8], [0.37, 8.53, 2.25], [9.78, 0.98, 1.55], [6.44, 4.67, 4.1], [0.74, 2.85, 1.44], [6.96, 5.21, 0.8], [2.94, 1.31, 5.15], [2.53, 6.38, 6.37], [4.84, 10.68, 6.52], [5.55, 2.77, 7.12], [9.59, 4.58, 0.19], [7.45, 2.78, 1.68], [1.06, 2.58, 7.13], [2.55, 9.6, 5.03], [0.9, 2.75, 4.52], [9.78, 7.49, 0.08], [8.33, 10.24, 10.79], [1.54, 1.32, 10.14], [2.67, 7.33, 8.88], [1.51, 10.81, 7.51], [8.77, 6.44, 3.32], [0.53, 7.9, 7.25], [9.38, 3.66, 7.53], [1.2, 5.32, 8.69], [0.53, 7.28, 4.48], [6.91, 4.71, 9.37], [0.34, 5.73, 2.3], [7.9, 9.67, 2.46], [4.42, 8.99, 10.4], [7.22, 7.66, 9.84], [5.17, 3.27, 10.85], [9.52, 6.24, 8.6], [1.44, 6.61, 0.09], [7.51, 5.25, 6.65], [0.51, 0.21, 3.69]]}}, "density": {"method": "The volume that VASP's r²SCAN+rVV10 gave after the learned potential's quench.", "known_error": "It was 4% from the measured density (root mean square) in 45 oxide glasses and dense films.", "g_per_cm3": 5.84}, "thermal_conductivity": {"method": "Calculated by the harmonic theory of Allen and Feldman, in r²SCAN+rVV10 without spin, by our plane-wave PAW DFT code. That relaxed the cell's atoms again at its volume, to 0.003 eV/Å, and found its force constants by perturbation theory, at 500 eV and Γ. They were interpolated to 4×4×4 wavevectors, with the long-ranged forces of the Born charges. A mode's diffusivity sums its couplings to the others by the heat flux, and we gave that sum's delta function a Gaussian's standard deviation of 1.2 meV, which is four spacings of the lower half of the modes. The modes have Bose–Einstein statistics, and the structure is frozen at every temperature. Anharmonicity, the long free paths of sound waves, any electrons' heat and a film's interfaces are left out.", "known_error": "It usually reads low, and it failed its check on films. For about 55 bulk oxide glasses at room temperature, it gave a median 0.8 of the measured value, and 0.65 to 1.1 for eight in ten. About a quarter of those were measured as diffusivities, which we multiplied by our own heat capacities. For 19 oxide and nitride films the median was 0.8 too, but that range was 0.5 to 1.6, and it predicted the changes between one laboratory's films no better than assuming none. In–Zn and In–Ga–Zn oxides read 0.45 to 0.75, and no oxide of Hf or Zr could be checked. Other temperatures are nearly unchecked, and the cold values can be much lower still, as Si₃N₄'s was at 100 K.", "cautions": ["Some of these results are doubtful; see the notes after them."], "at_300_k_w_per_m_k": 0.825, "along_x_y_and_z_at_300_k_w_per_m_k": [0.845, 0.813, 0.818], "by_temperature_w_per_m_k": {"100 K": 0.383, "150 K": 0.543, "200 K": 0.667, "250 K": 0.758, "300 K": 0.825, "400 K": 0.912, "500 K": 0.961, "600 K": 0.991}, "notes_on_the_results": {"cautions": ["In this cell, some interpolated modes away from Γ are imaginary, and are left out."]}}, "dielectric_response": {"method": "Perturbation theory in r²SCAN+rVV10 by our DFT code, on a shifted 2×2×2 mesh, with the ions' part from the harmonic modes at Γ. One soft mode can dominate that part in a cell.", "known_error": "These weren't themselves checked against measurements. In 356 oxide cells both constants were a median 2% above those of a method in VASP, whose static constant erred by about 25% against measured oxides. That one was 1.6 to 1.8 times too high for five of nine films with much La or Zr, and only 0.4 to 0.6 of the four highest measured constants, those of Nb₂O₅, SrTa₂O₆, LaLuO₃ and a bismuth borate.", "electronic_dielectric_constant": 3.75, "static_dielectric_constant": 20.4, "mean_born_charges_e": {"Al": 2.8, "Hf": 4.48, "La": 4.17, "N": -2.54, "O": -2.22}}, "run_times": ["r²SCAN+rVV10 relaxation, perturbation theory with a field and Allen–Feldman sums in our DFT code (102 atoms): 605 s on 16 vCPUs (AMD EPYC)."]}